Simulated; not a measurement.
{"formula": "LiBaH3", "space_group": "Pm-3m", "property": "refractive index and optical absorption", "method": {"name": "r²SCAN by independent particles, moved to HSE06's gap, without excitons, local fields, phonons or spin–orbit coupling", "program": "dft", "known_error": "In our tests on 54 crystals with direct gaps over 1.2 eV, it missed the refractive index measured below the gap by 3% on average, while Abbe numbers were about a quarter too high, and absorption near the edge was often only half the measured."}, "notes": ["The onsets share the error of HSE06's gap. In our tests on 150 semiconductors to which it gave 1 to 4 eV, HSE06 missed the measured gap by 0.3 eV on average, and was up to about 1 eV too narrow in ionic ones.", "The remaining notes are on the crystal's structure and ground state.", "The gap in r²SCAN is typically 20 to 30% too narrow, by our tests."], "caution": "The crystal's structure or ground state is in some doubt; see the notes after the results.", "structure": {"cell": {"a": 3.999}, "sites": [["Li", "1a", 0, 0, 0], ["Ba", "1b", 0.5, 0.5, 0.5], ["H", "3d", 0.5, 0, 0]], "relaxed_in": "r²SCAN", "starting_structure": "a calculated one from the Materials Project"}, "values": {"refractive_index_at_long_wavelengths": 2.05, "electronic_permittivity": 4.21, "refractive_index_at_589_nm": 2.14, "abbe_number": 17, "onset_of_direct_absorption_at_1_per_μm_eV": 3.67, "onset_above_band_gap_eV": 0.41, "onset_of_direct_absorption_at_10_per_μm_eV": 4.55, "direct_absorption_at_589_nm_per_μm": 0, "efficiency_of_an_ideal_solar_cell_0.5_μm_thick_by_direct_absorption_percent": 0.5}, "ground_state": {"method": "r²SCAN", "program": "dft", "energy_above_hull_meV_per_atom": 0, "magnetic_order": "none"}, "notes_on_the_results": {"notes": ["Every transition is moved up by 0.48 eV, which makes the least direct gap 3.65 eV, as in HSE06. The band gap in HSE06 is 3.26 eV, and without phonons nothing is absorbed between the two.", "The transition across r²SCAN's least direct gap, at X, is allowed: its Kane energy 2|p|²/m is 2.41 eV, as a mean over polarisations.", "Up to 11 eV, the mean ε₂, smoothed, has peaks of 8.9 at 5.8 eV, 6.5 at 7.3 eV and 2.2 at 10.0 eV.", "The remaining notes are on the crystal's structure and ground state.", "Learned potentials relaxed some other structures of this formula and put them higher, and DFT didn't calculate them, so one may still be lower."]}, "run_times": {"this_property": ["HSE06 single point (5 atoms, 128 k-points): 5 s on 16 vCPUs (AMD EPYC).", "r²SCAN single point with independent-particle optics, 2 runs (5 atoms, 256 k-points): 3 s (1 k-point for the optics, 14 empty bands) and 6 s (20 empty bands) on 4 vCPUs (AMD EPYC).", "Together these used 1.9 vCPU-minutes."]}}